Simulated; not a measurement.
{"fragment": "HMe-amd", "formula": "C4H10N2", "abbreviations": {"HMe-amd": "N,N'-dimethylacetamidine, C4H10N2"}, "face": "MnP-type RhSi(011)", "about": "Part of a network of reactions for the thermal atomic layer deposition of RhSi on itself. The slab was cut from the crystal at rev-vdW-DF2's lattice (a = 5.570, b = 3.107, c = 6.393 Å), and is 7.0 Å thick, with its lowest 50% of atoms held and Si outermost. In rev-vdW-DF2 it had the lowest surface energy of 38 endings of 9 low-index faces that aren't polar, each in its smallest cell, at chemical potentials midway between those of the film's equilibria with its two neighbouring solids. In rev-vdW-DF2's tests of this slab with Cl, CO and an adatom, a finer k-mesh than the energies' moved an energy of adsorption by up to 0.02 eV (1.2%), and more held layers by 0.05 eV (3.8%), where the percentages are of those energies' mean size. The film is taken to be this form of the crystal, though it may grow in another, or be amorphous.", "method": "Plane-wave PAW DFT. rev-vdW-DF2 made the structures and vibrations, from starts that learned potentials proposed, and r²SCAN+rVV10, optB88-vdW and RPBE are single points on those structures. optB88-vdW is close kin to rev-vdW-DF2, so their agreement shows little, and RPBE has no dispersion, so it binds large fragments too weakly. A star marks what is adsorbed. Each fragment is alone in its cell on a clean face, where a film that grows is crowded and rough. Energies are electronic, with no zero-point energy unless they say so. The slab is Rh48Si48, with its lowest 48 atoms held, in a cell of 1.58 nm² by 25 Å, with a dipole correction. Its k-mesh is 2×2 shifted for structures and 2×2 shifted for energies, which are extrapolated from a Gaussian smearing of 0.2 eV. Each energy had a search for lower electronic states. rev-vdW-DF2's also tested for a magnet, and the other methods have spin only where it found one. Free molecules and solids were relaxed in rev-vdW-DF2 too, in cells and meshes of their own, and each method has one cutoff for them and the slab. Atoms count as bonded within 1.22 times the sum of their covalent radii plus 0.1 Å, and hollows of different stacking aren't told apart. Wavenumbers are with the slab held still, so by the reduced mass the stretch of a bond to one of its atoms is too low, by up to about half where that atom is much the lighter.", "search": "The learned potential PET-MAD relaxed 112 starts, which were made by docking it at random sites. It then tried 96 changes to the lowest. Another learned potential relaxed 144 more starts. DFT relaxed 5 of the proposed structures.", "known_errors": ["Against 9 binding energies of H, O and small molecules on Ru, Rh and Ir, derived from measurements, the mean absolute error was 0.33 eV (29% of the mean size) in rev-vdW-DF2, 0.49 (43%) in r²SCAN+rVV10, 0.33 (29%) in optB88-vdW and 0.29 (25%) in RPBE. In rev-vdW-DF2, all of them were too strong. RPBE's error is mostly that of NH₃ and two alkanes, which it binds too weakly or not at all. In rev-vdW-DF2, 7 differences between them of over 0.2 eV (0.61 on average) were 25% off, and 100% had the right sign. So rev-vdW-DF2 missed our pass mark (0.2 eV and 25%, with differences under 50% off and 85% right in sign). Trends between faces are barely tested. No measured case had a halogen, a precursor or a large ligand, or was on Mo or a compound.", "A random 75 early fragments were searched again, about three times as hard and from another seed. In rev-vdW-DF2 that found a state over 0.1 eV lower (3% of a mean formation energy) in 6 of them, by at most 0.8 eV. The larger ones among them had had about 50 to 65 starts on PET-MAD, where later ones have 112."], "first_starts_that_became_something_else_on_PET-MAD": {"CH3CNCH3* + CH3NH*": 5}, "adsorption_energy_eV": {"reaction": "HMe-amd(g) → HMe-amd*", "rev-vdW-DF2": -2.08, "r²SCAN+rVV10": -2.3, "optB88-vdW": -2.13, "RPBE": -1.05, "range": "1.25 eV, 66% of their mean size (0.22 eV without RPBE)", "signs": "agree"}, "formation_energy_eV": {"reaction": "4 CH4(g) + 2 NH3(g) → HMe-amd* + 6 H2(g)", "rev-vdW-DF2": 2.46, "r²SCAN+rVV10": 2.85, "optB88-vdW": 2.36, "RPBE": 4.27, "range": "1.91 eV, 64% of their mean size (0.49 eV without RPBE)", "signs": "agree"}, "desorption": {"about": "Whole, by detailed balance with an ideal gas, assuming that every collision sticks with no barrier, on 15 sites a nm². It may react sooner. The adsorbate's atoms vibrate harmonically on a rigid slab, with imaginary modes and those under 50 cm⁻¹ raised to that, which understates the entropy of what is loosely bound.", "°C": [200, 300, 400], "rev-vdW-DF2_zero_point_change_on_adsorbing_eV": 0.06, "free_energy_of_adsorption_at_10_Pa_eV": {"rev-vdW-DF2": [-0.7, -0.43, -0.16], "r²SCAN+rVV10": [-0.92, -0.64, -0.37], "optB88-vdW": [-0.75, -0.48, -0.21], "RPBE": [0.33, 0.61, 0.88]}, "log10_rate_constant_per_s": {"rev-vdW-DF2": [-3.5, 0.1, 2.7], "r²SCAN+rVV10": [-5.8, -1.8, 1.1], "optB88-vdW": [-4.1, -0.3, 2.3], "RPBE": [7.5, 9.2, 10.4], "range": [13.3, 11.0, 9.3], "range_without_RPBE": [2.3, 1.9, 1.6]}}, "in_rev-vdW-DF2": {"bonded": "N to 1 Si", "bonds_to_the_slab_Å": {"N5–Si(s)": [1.87]}, "own_bonds_Å": {"C1–N5": 1.47, "N5–C6": 1.33, "C6–C7": 1.5, "C6–N11": 1.33, "N11–C13": 1.45}, "bader_charge_e": -0.09, "bader_charges_e": {"C1": 0.32, "N5": -1.38, "C6": 1.06, "C7": 0.02, "N11": -1.15, "C13": 0.35}, "work_function_eV": {"clean": 4.84, "with_it": 3.57}, "largest_move_of_a_slab_atom_Å": 0.17, "wavenumbers_cm-1": "20 49 61 84 102 130 142 152 183 231 276 304 370 507 534 602 659 812 970 1013 1037 1086 1094 1104 1146 1177 1353 1380 1389 1414 1420 1428 1435 1443 1449 1461 1479 1597 2925 2929 2961 2984 2992 2994 3008 3009 3020 3075", "poses_and_their_eV_above_it_on_the_structures_mesh": [["N to 1 Si", 0.0], ["N to 1 Si", 0.02], ["N to 1 Si (×2); C to 1 Rh", 0.32]], "structure_Å": "C1 0.00 0.00 2.53; H2 0.62 -0.33 1.69; H3 -0.08 -0.83 3.25; H4 0.51 0.85 3.01; N5 -1.32 0.39 2.02; C6 -2.29 0.67 2.89; C7 -2.02 0.66 4.36; H8 -2.85 1.09 4.93; H9 -1.11 1.22 4.59; H10 -1.87 -0.37 4.71; N11 -3.52 0.97 2.45; H12 -3.68 0.90 1.42; C13 -4.69 1.28 3.26; H14 -5.54 1.36 2.56; H15 -4.91 0.48 3.98; H16 -4.58 2.24 3.78; Si(s) -1.49 0.50 0.16"}, "run_times": ["a search for a fragment's poses with the learned potential PET-MAD (112 atoms): 822 s on 16 vCPUs (AMD EPYC).", "relaxations with a learned potential, and not DFT (112 atoms): 28 s on one shared H100.", "rev-vdW-DF2 relaxation of a slab, 6 runs (96 to 112 atoms): 34 to 762 s each on 16 vCPUs (AMD EPYC, Intel Xeon).", "rev-vdW-DF2 single point on a slab, with a search for lower electronic states, 3 runs (96 to 112 atoms): 30 to 254 s each on 16 vCPUs (AMD EPYC).", "r²SCAN+rVV10 single point on a slab, with a search for lower electronic states, 2 runs (96 to 112 atoms): 138 to 483 s each on 16 vCPUs (AMD EPYC, Intel Xeon).", "optB88-vdW single point on a slab, with a search for lower electronic states, 2 runs (96 to 112 atoms): 26 to 132 s each on 16 vCPUs (AMD EPYC, Intel Xeon).", "RPBE single point on a slab, with a search for lower electronic states, 2 runs (96 to 112 atoms): 19 to 35 s each on 16 vCPUs (AMD EPYC).", "rev-vdW-DF2 force constants of an adsorbate by finite differences in the DFT code, 3 runs (112 atoms): 640 to 2,366 s each on 16 vCPUs (AMD EPYC, Intel Xeon)."]}